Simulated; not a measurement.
{"formula": "Mg7(HAsO4)4(AsO4)2", "space_group": "P-1", "property": "band gap", "method": {"name": "HSE06, without phonons or spin–orbit coupling, but for the values that name the coupling", "program": "dft", "known_error": "In our tests on crystals other than halides to which it gave 4 to 6 eV, HSE06 missed 14 measured band gaps by 0.4 eV on average, nearly always too narrow, and 28 edges of absorption by as much, either way."}, "notes": ["Coordinates of k are in the reciprocal axes of the conventional cell."], "values": {"band_gap_eV": 5.63, "gap_type": "indirect", "valence_top_at": "zone-boundary point k = (0.5, 0, −0.5)", "conduction_bottom_at": "Γ", "least_direct_gap_eV": 5.78, "least_direct_gap_at": "Γ", "band_gap_with_spin_orbit_eV": 5.63}, "structure": {"cell": {"a": 6.654, "b": 8.034, "c": 9.745, "alpha": 104.77, "beta": 107.96, "gamma": 101.11}, "sites": [["Mg", "1a", 0, 0, 0], ["Mg", "2i", 0.0557, 0.7096, 0.5146], ["Mg", "2i", 0.2758, 0.8059, 0.2865], ["Mg", "2i", 0.3822, 0.4598, 0.1104], ["H", "2i", 0.174, 0.8759, 0.8033], ["H", "2i", 0.3592, 0.4148, 0.5677], ["As", "2i", 0.0912, 0.5803, 0.8292], ["As", "2i", 0.2292, 0.1544, 0.7802], ["As", "2i", 0.4076, 0.2318, 0.3709], ["O", "2i", 0.0075, 0.185, 0.6604], ["O", "2i", 0.0595, 0.5431, 0.6448], ["O", "2i", 0.1161, 0.8001, 0.9082], ["O", "2i", 0.1323, 0.5465, 0.1591], ["O", "2i", 0.1975, 0.9247, 0.7176], ["O", "2i", 0.2202, 0.192, 0.9566], ["O", "2i", 0.2516, 0.0352, 0.233], ["O", "2i", 0.2586, 0.2988, 0.4833], ["O", "2i", 0.3193, 0.5286, 0.916], ["O", "2i", 0.3689, 0.7889, 0.5027], ["O", "2i", 0.4673, 0.2517, 0.77], ["O", "2i", 0.4723, 0.3976, 0.305]], "relaxed_in": "r²SCAN", "starting_structure": "a measured one from the Crystallography Open Database"}, "ground_state": {"method": "r²SCAN", "program": "dft", "energy_above_hull_meV_per_atom": 0, "band_gap_eV": 4.39, "magnetic_order": "none"}, "notes_on_the_results": {"notes": ["Spin–orbit coupling doesn't change the gap in r²SCAN on this structure, and so is taken not to change HSE06's."]}, "run_times": {"this_property": ["HSE06 single point with band energies (41 atoms, 12 k-points, bands at 6 k-points): 32 s on 16 vCPUs (AMD EPYC).", "r²SCAN+SOC single point with band energies (41 atoms, 36 k-points, with a search for the band edges over many further k-points): 40 s on 16 vCPUs (AMD EPYC).", "Together these used 19 vCPU-minutes.", "Of these, the runs added for a study of the band edges with spin–orbit coupling (methods run: r²SCAN+SOC) used 11 vCPU-minutes.", "A calculation may also rest on runs that weren't added for it."]}}